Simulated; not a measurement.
{"formula": "C9H10BF3N3P", "space_group": "P2_1", "property": "Bader charges", "method": {"name": "r²SCAN+rVV10, with Bader's analysis of the density", "program": "our DFT code", "known_error": "In our tests on over 100 crystals, our DFT code's and VASP's mean charges of an element differed by 0.01 e in the median, and by about 0.3 e at most, in perchlorates, where our DFT code's match a calculation with all the electrons."}, "notes": ["Sites are numbered by element in the order of the structure's list, and are given only where an element's atoms differ by 0.05 e or more.", "A Bader charge is not an oxidation state: in a salt it's usually smaller, and in an alloy it also counts how the atoms share the space.", "Our own script averages the atoms' charges, and gives any maximum of the density on a bond between two like atoms of a non-metal or metalloid to those atoms.", "The remaining notes are on the crystal's structure and ground state.", "In a crystal of molecules, the gap in r²SCAN+rVV10 was typically 35 to 45% narrower than by G₀W₀ in our tests."], "caution": "The crystal's structure or ground state is in some doubt; see the notes after the results.", "values": {"mean_charges_e": {"C": -0.05, "H": 0.09, "B": 2.42, "P": 1.5, "N": -0.59, "F": -0.86}, "charges_of_unlike_sites_e": {"C1": -0.06, "C2": -0.04, "C3": -0.75, "C4": 0.32, "C5": -0.04, "C6": -0.05, "C7": -0.05, "C8": -0.05, "C9": 0.28, "H1": 0.11, "H2": 0.06, "H3": 0.08, "H4": 0.07, "H5": 0.09, "H6": 0.1, "H7": 0.12, "H8": 0.06, "H9": 0.07, "H10": 0.11, "N1": -0.95, "N2": -0.8, "N3": -0.01}, "mean_basin_volumes_Å3": {"C": 10.8, "H": 6.3, "B": 1.2, "P": 22.4, "N": 11.4, "F": 16.2}}, "structure": {"cell": {"a": 5.476, "b": 8.464, "c": 11.784, "beta": 94.47}, "sites": [["C", "2a", 0.0086, 0, 0.4734], ["C", "2a", 0.0841, 0.0906, 0.3834], ["C", "2a", 0.0834, 0.1749, 0.8468], ["C", "2a", 0.0697, 0.5945, 0.7277], ["C", "2a", 0.1506, 0.9931, 0.576], ["C", "2a", 0.3018, 0.176, 0.3979], ["C", "2a", 0.3696, 0.0773, 0.5899], ["C", "2a", 0.444, 0.1695, 0.5013], ["C", "2a", 0.4725, 0.2122, 0.9685], ["H", "2a", -0.0138, 0.6674, 0.7904], ["H", "2a", 0.1615, 0.4339, 0.5371], ["H", "2a", 0.091, 0.9233, 0.6457], ["H", "2a", 0.3573, 0.2494, 0.3288], ["H", "2a", 0.2535, 0.64, 0.7185], ["H", "2a", 0.3967, 0.2061, 0.0511], ["H", "2a", 0.3813, 0.7989, 0.0288], ["H", "2a", 0.3873, 0.7368, 0.4878], ["H", "2a", 0.5196, 0.5699, 0.3297], ["H", "2a", 0.4639, 0.5961, 0.056], ["B", "2a", -0.0527, 0.4906, 0.1176], ["P", "2a", 0.1047, 0.7823, 0.2468], ["N", "2a", 0.1002, 0.4339, 0.7748], ["N", "2a", 0.2786, 0.2637, 0.8841], ["N", "2a", 0.2924, 0.4089, 0.845], ["F", "2a", -0.0617, 0.4754, 0.9988], ["F", "2a", 0.2436, 0.9023, 0.8407], ["F", "2a", 0.1737, 0.4351, 0.1667]], "relaxed_in": "r²SCAN+rVV10", "starting_structure": "a measured one from the Crystallography Open Database"}, "ground_state": {"method": "r²SCAN+rVV10", "program": "our DFT code", "energy_above_hull_meV_per_atom": 285, "magnetic_order": "none"}, "notes_on_the_results": {"notes": ["The remaining notes are on the crystal's structure and ground state.", "The crystal's relaxation moved far from the starting structure.", "Its volume ends 6% smaller than in the measured structure from which it began. The calculation leaves out thermal and zero-point expansion."]}, "run_times": {"this_property": ["Our DFT code, r²SCAN+rVV10 single point with Bader charges (54 atoms, 72 k-points): 33 s on 16 vCPUs (AMD EPYC)."]}}